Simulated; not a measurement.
{"formula": "NiTa2F12", "space_group": "P-1", "property": "band gap", "method": {"name": "HSE06, without phonons or spin–orbit coupling, but for the values that name the coupling", "program": "dft", "known_error": "In our tests on 44 magnetic insulators of 3d metals, HSE06 missed the measured gap, mostly an edge of absorption, by 0.7 eV on average, and was usually too wide."}, "notes": ["The least direct gap is taken within one spin.", "Excitations within a partly filled d shell can absorb light far below this gap.", "That is with the moments along c, and is only an estimate, since a magnet's band edges may be other states in the two methods.", "Coordinates of k are in the reciprocal axes of the conventional cell.", "The remaining notes are on the crystal's structure and ground state.", "r²SCAN+U+rVV10 can choose the wrong magnetic order, or give one to a crystal that really has none."], "caution": "The crystal's structure or ground state is in some doubt; see the notes after the results.", "values": {"band_gap_eV": 6.35, "gap_type": "indirect, but nearly direct", "valence_top_at": "zone-boundary point k = (0.5, 0, 0)", "conduction_bottom_at": "zone-boundary point k = (0, 0, 0.5)", "least_direct_gap_eV": 6.38, "least_direct_gap_at": "zone-boundary point k = (0, 0.5, 0)", "band_gap_with_spin_orbit_eV": 6.32, "sizes_of_the_largest_moments_within_atomic_spheres_μB": {"Ni": 1.77}}, "structure": {"cell": {"a": 4.934, "b": 5.343, "c": 8.642, "alpha": 74.51, "beta": 89.92, "gamma": 63.15}, "sites": [["Ni", "1a", 0, 0, 0], ["Ta", "2i", 0.2627, 0.5138, 0.7317], ["F", "2i", 0.0315, 0.2635, 0.4484], ["F", "2i", 0.0046, 0.7393, 0.8709], ["F", "2i", 0.0675, 0.2614, 0.8069], ["F", "2i", 0.4501, 0.7471, 0.0643], ["F", "2i", 0.4514, 0.7494, 0.7107], ["F", "2i", 0.4609, 0.7393, 0.3701]], "relaxed_in": "r²SCAN+U+rVV10 (U = 2.4 eV on Ni)", "starting_structure": "a guess, made by putting other elements into another crystal's structure, and relaxing or resizing it with learned potentials"}, "ground_state": {"method": "r²SCAN+U+rVV10", "program": "dft", "energy_above_hull_meV_per_atom": 0, "band_gap_eV": 5.3, "band_gap_with_spin_orbit_eV": 5.27, "magnetic_order": "ferromagnetic", "kind_of_order_is_decided_in_this_method": false}, "notes_on_the_results": {"notes": ["Both edges belong to the minority spin.", "The gap with spin–orbit coupling is HSE06's, less the 0.03 eV that the coupling takes from the gap in r²SCAN+U+rVV10 on this structure.", "The remaining notes are on the crystal's structure and ground state.", "The magnetic order is undecided, since the lowest states are too close to rank with confidence."]}, "run_times": {"this_property": ["HSE06 single point with band energies (15 atoms, 32 k-points, bands at 2 k-points, spin-polarised): 35 s on 16 vCPUs (AMD EPYC)."]}}